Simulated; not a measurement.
{"formula": "Sr3Pd2Au9", "space_group": "Immm", "property": "electric field gradients and quadrupole couplings", "method": {"name": "r²SCAN", "program": "our DFT code", "known_error": "These runs use's own PAW data, which differ from the ground state's."}, "notes": ["The gradients are for atoms at rest. Vzz is the tensor's principal value of largest size. A coupling is the size of eQVzz/h, for the isotope's tabulated quadrupole moment Q (Stone, IAEA, INDC(NDS)-0833, 2021). A site's number counts its element's sites in the structure's order.", "Spin–orbit coupling is left out, which can move the gradients at and beside Au. In our tests it moved some heavy elements' by next to nothing, and Bi's in Bi₂Se₃ by over half."], "caution": "Some of these results are doubtful; see the notes after them.", "structure": {"cell": {"a": 4.528, "b": 10.098, "c": 13.288}, "sites": [["Sr", "2a", 0, 0, 0], ["Sr", "4i", 0, 0, 0.3058], ["Pd", "4h", 0, 0.1792, 0.5], ["Au", "2d", 0.5, 0, 0.5], ["Au", "8l", 0, 0.2779, 0.1213], ["Au", "8l", 0, 0.3649, 0.3359]], "relaxed_in": "r²SCAN", "starting_structure": "a calculated one from the Alexandria database"}, "values": {"sites": {"Sr1": {"Vzz_1e21_V_per_m2": 1.75, "asymmetry": 0.46, "isotope": "87Sr", "quadrupole_coupling_size_MHz": 12.9, "highest_NQR_line_MHz": 2.12}, "Sr2": {"Vzz_1e21_V_per_m2": -1.01, "asymmetry": 0.2, "isotope": "87Sr", "quadrupole_coupling_size_MHz": 7.41, "highest_NQR_line_MHz": 1.23}, "Pd": {"Vzz_1e21_V_per_m2": -2.6, "asymmetry": 0.16, "isotope": "105Pd", "quadrupole_coupling_size_MHz": 41.6, "highest_NQR_line_MHz": 12.4}, "Au1": {"Vzz_1e21_V_per_m2": -18.0, "asymmetry": 0.83, "Vzz_axis": "along b", "isotope": "197Au", "quadrupole_coupling_size_MHz": 238, "highest_NQR_line_MHz": 132}, "Au2": {"Vzz_1e21_V_per_m2": 20.5, "asymmetry": 0.04, "Vzz_axis": "at 73° to its shortest bond (to Au)", "isotope": "197Au", "quadrupole_coupling_size_MHz": 271, "highest_NQR_line_MHz": 136}, "Au3": {"Vzz_1e21_V_per_m2": -16.5, "asymmetry": 0.69, "Vzz_axis": "towards a neighbouring Au", "isotope": "197Au", "quadrupole_coupling_size_MHz": 218, "highest_NQR_line_MHz": 117}}}, "ground_state": {"method": "r²SCAN", "program": "our DFT code", "energy_above_hull_meV_per_atom": 32, "magnetic_order": "none"}, "notes_on_the_results": {"notes": ["By Löwdin's projections in our DFT code, Au1's d orbitals hold 9.72 electrons, and dxy + dx²−y² − (dxz + dyz)/2 − dz² is +0.03, with z along the axis of Vzz; Au2's d orbitals hold 9.74 electrons, and dxy + dx²−y² − (dxz + dyz)/2 − dz² is −0.02, with z along the axis of Vzz; Au3's d orbitals hold 9.74 electrons, and dxy + dx²−y² − (dxz + dyz)/2 − dz² is +0.01, with z along the axis of Vzz. These counts move charge from anions to cations, so they compare only between sites with like neighbours, and to about 0.03 electron. A positive imbalance makes Vzz more positive, but uneven p orbitals, which aren't counted, often outweigh it.", "The gradient at Pd is what is left of large parts that cancel. In our repeats of gradients over 0.3 × 10²¹ V/m² that passed our other checks, our DFT code's and VASP's sizes differed by over a quarter at 3 of 36 sites of Pd.", "The gradient at Au1, Au2 and Au3 is less sure than the known error says. Those of linear gold(I) were 11 to 38% too small, and those of square-planar gold(III) up to 1.9 mm/s off, most of all where the measured one is near zero.", "At Sr1, Sr2 and Pd, a coarser mesh of k-points may change the gradient by up to a quarter, or by 0.04 × 10²¹ V/m² where it is small.", "Where the asymmetry is near 1, Vzz's sign and axis say little."]}, "run_times": {"this_property": ["Our DFT code, r²SCAN single point with electric field gradients (14 atoms, 675 k-points): 2.4 min on 4 vCPUs (Intel Xeon).", "Our DFT code, r²SCAN single point with electric field gradients on a coarser k-mesh as a check (14 atoms, 288 k-points): 74 s on 4 vCPUs (Intel Xeon).", "Our DFT code, r²SCAN single point (14 atoms, 288 k-points): 19 s on 16 vCPUs (AMD EPYC).", "Together these used 20 vCPU-minutes."]}}